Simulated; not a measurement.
{"formula": "ZrNi2Zn", "space_group": "P6_3/mmc", "property": "electric field gradients and quadrupole couplings", "method": {"name": "r²SCAN", "program": "our DFT code", "known_error": "In our tests on 74 crystals, 83 quadrupole couplings of various elements lay typically 10% from the measured ones, and within 25% four times in five, though small ones can be far off."}, "notes": ["The gradients are for atoms at rest. Vzz is the tensor's principal value of largest size. A coupling is the size of eQVzz/h, for the isotope's tabulated quadrupole moment Q (Stone, IAEA, INDC(NDS)-0833, 2021).", "The gradient at Ni is less sure than the known error says. In our repeats of gradients over 0.3 × 10²¹ V/m² that passed our other checks, our DFT code's and VASP's sizes differed by over a quarter at 17 of 48 sites of Ni and 12 of 44 of Ir, against 4% of all others."], "caution": "Some of these results are doubtful; see the notes after them.", "values": {"sites": {"Zr": {"Vzz_1e21_V_per_m2": -4.64, "asymmetry": 0.0, "isotope": "91Zr", "quadrupole_coupling_size_MHz": 19.8, "highest_NQR_line_MHz": 5.93}, "Ni": {"Vzz_1e21_V_per_m2": -3.61, "asymmetry": 0.0, "isotope": "61Ni", "quadrupole_coupling_size_MHz": 14.1, "highest_NQR_line_MHz": 7.07}, "Zn": {"Vzz_1e21_V_per_m2": 6.97, "asymmetry": 0.0, "Vzz_axis": "along c", "isotope": "67Zn", "quadrupole_coupling_size_MHz": 20.6, "highest_NQR_line_MHz": 6.17}}}, "structure": {"cell": {"a": 4.065, "c": 7.974}, "sites": [["Zr", "2c", "1/3", "2/3", 0.25], ["Ni", "4f", "1/3", "2/3", 0.5858], ["Zn", "2a", 0, 0, 0]], "relaxed_in": "r²SCAN", "starting_structure": "a guess, made by putting other elements into another crystal's structure, and relaxing or resizing it with learned potentials"}, "ground_state": {"method": "r²SCAN", "program": "our DFT code", "energy_above_hull_meV_per_atom": 0, "magnetic_order": "none"}, "notes_on_the_results": {"notes": ["At Zr and Ni, a coarser mesh of k-points may change the gradient by up to a quarter, or by 0.04 × 10²¹ V/m² where it is small.", "The remaining notes are on the crystal's structure and ground state.", "Learned potentials relaxed some other structures of this formula and put them higher, and DFT didn't calculate them, so one may still be lower."]}, "run_times": {"this_property": ["Our DFT code, r²SCAN single point with electric field gradients (8 atoms, 4,400 k-points): 17 s on 16 vCPUs (AMD EPYC).", "Our DFT code, r²SCAN single point with electric field gradients (8 atoms, 2,048 k-points): 31 s on 4 vCPUs (AMD EPYC).", "Together these used 6.6 vCPU-minutes."]}}